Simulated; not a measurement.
{"formula": "Mn2Te3", "space_group": "C2/m", "property": "Bader charges", "method": {"name": "r²SCAN+rVV10, with Bader's analysis of the density", "program": "our DFT code", "known_error": "In our tests on over 100 crystals, our DFT code's and VASP's mean charges of an element differed by 0.01 e in the median, and by about 0.3 e at most, in perchlorates, where our DFT code's match a calculation with all the electrons."}, "notes": ["A Bader charge is not an oxidation state: in a salt it's usually smaller, and in an alloy it also counts how the atoms share the space.", "Our own script averages the atoms' charges, and gives any maximum of the density on a bond between two like atoms of a non-metal or metalloid to those atoms.", "Electrons between the atoms, as in an electride, count as an atom's unless the density has a maximum there.", "The values leave out spin–orbit coupling.", "The remaining notes are on the crystal's structure and ground state.", "r²SCAN+rVV10 can give a metal moments that are too large, or that the real one lacks, and can choose the wrong order.", "r²SCAN's large moments on Mn made several metals' volumes over 5% too large in our tests."], "structure": {"cell": {"a": 6.841, "b": 11.9, "c": 6.913, "beta": 110.25}, "sites": [["Mn", "2a", 0, 0, 0], ["Mn", "2d", 0, 0.5, 0.5], ["Mn", "4g", 0, 0.341, 0], ["Te", "4i", 0.2492, 0, 0.74], ["Te", "8j", 0.2488, 0.3358, 0.7617]], "relaxed_in": "r²SCAN+rVV10", "starting_structure": "a calculated one from the Alexandria database"}, "values": {"mean_charges_e": {"Mn": 0.94, "Te": -0.63}, "mean_basin_volumes_Å3": {"Mn": 12.9, "Te": 35.4}}, "ground_state": {"method": "r²SCAN+rVV10", "program": "our DFT code", "energy_above_hull_meV_per_atom": 13, "magnetic_order": "ferromagnetic"}, "run_times": {"this_property": ["Our DFT code, r²SCAN+rVV10 single point with Bader charges (10 atoms, 360 k-points, spin-polarised): 35 s on 16 vCPUs (AMD EPYC)."]}}